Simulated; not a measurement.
{"formula": "NaTlI2", "space_group": "R-3m", "property": "refractive index and optical absorption", "method": {"name": "r²SCAN+rVV10 by independent particles, moved to HSE06's gap, without excitons, local fields, phonons or spin–orbit coupling", "program": "dft", "known_error": "In our tests on 54 crystals with direct gaps over 1.2 eV, it missed the refractive index measured below the gap by 3% on average, while Abbe numbers were about a quarter too high, and absorption near the edge was often only half the measured."}, "notes": ["If p, d or f levels of Tl and I form a band edge, spin–orbit coupling mixes them, which can shrink the spread between polarisations.", "The onsets share the error of HSE06's gap. In our tests on ten halides of Tl or Pb, HSE06 without spin–orbit coupling missed the measured gap by 0.3 eV on average, either way.", "In our tests on five halides of Tl or Pb, HSE06's gap with the coupling was 0.4 to 1.0 eV narrower than the measured one.", "Coordinates of k are in the reciprocal axes of the conventional cell.", "The remaining notes are on the crystal's structure and ground state.", "Without spin–orbit coupling, the gap in r²SCAN+rVV10 of a halide of Tl or Pb is typically about 10% too narrow.", "With spin–orbit coupling a gap in r²SCAN+rVV10 is usually too narrow, so it needn't be nearer the real one than the gap without."], "caution": "Some of these results are doubtful; see the notes after them.", "structure": {"cell": {"a": 4.653, "c": 23.869}, "sites": [["Na", "3a", 0, 0, 0], ["Tl", "3b", 0, 0, 0.5], ["I", "6c", 0, 0, 0.259]], "relaxed_in": "r²SCAN+rVV10", "starting_structure": "a calculated one from the Alexandria database"}, "values": {"refractive_index_at_long_wavelengths": 2.13, "electronic_permittivity": 4.54, "refractive_index_at_589_nm": 2.24, "refractive_index_at_589_nm_by_polarisation": {"across c": 2.21, "along c": 2.3}, "birefringence_at_long_wavelengths": 0.072, "birefringence_at_589_nm": 0.091, "abbe_number": 14, "onset_of_direct_absorption_at_1_per_μm_eV": 3.73, "onset_above_band_gap_eV": 0.44, "onset_of_direct_absorption_at_10_per_μm_eV": 4.24, "direct_absorption_at_589_nm_per_μm": 0, "efficiency_of_an_ideal_solar_cell_0.5_μm_thick_by_direct_absorption_percent": 0.7}, "ground_state": {"method": "r²SCAN+rVV10", "program": "dft", "energy_above_hull_meV_per_atom": 18, "magnetic_order": "none"}, "notes_on_the_results": {"notes": ["Every transition is moved up by 0.30 eV, which makes the least direct gap 3.46 eV, as in HSE06. The band gap in HSE06 is 3.29 eV, and without phonons nothing is absorbed between the two.", "The transition across r²SCAN+rVV10's least direct gap, at the zone-boundary point k = (0, 0, 1.5), is allowed: its Kane energy 2|p|²/m is 1.98 eV, as a mean over polarisations (0.00 across c and 5.9 along c).", "Some polarisation reaches 1 per μm at 3.50 eV, and at 4.11 eV all of them do, a spread of 0.61 eV. By axis, it is first reached at 4.11 eV across c and 3.50 eV along c.", "Up to 10 eV, the mean ε₂, smoothed by 0.1 eV, has peaks of 10 at 5.1 eV, 9.7 at 5.9 eV, 5.2 at 7.6 eV and 4.1 at 9.1 eV.", "Spin–orbit coupling, which is left out, narrows the least direct gap by 0.34 eV, and may move the onsets by as much. A solar cell's efficiency could be far from this one."]}, "run_times": {"this_property": ["HSE06 single point with band energies (4 atoms, 64 k-points, bands at 1 k-point): 15 s on 16 vCPUs (Intel Xeon).", "r²SCAN+rVV10 single point with independent-particle optics (4 atoms, 108 k-points, 54 bands, k·p interpolation between the k-points): 50 s on 4 vCPUs (Intel Xeon).", "r²SCAN+rVV10 single point with independent-particle optics (4 atoms, 108 k-points, 1 k-point for the optics, 11 empty bands): 16 s on 4 vCPUs (Intel Xeon).", "Together these used 8.4 vCPU-minutes."]}}